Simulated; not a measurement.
{"formula": "MgZn2Te3", "space_group": "Cc", "property": "point defect", "of": {"defect": "Tm on Zn's site", "site": ["Zn", "4a", 0.0005, 0.2537, 0.4993]}, "method": {"name": "r²SCAN+rVV10 supercell at one k-point, searched from several starting structures in PBEsol, corrected for its size, and set against HSE06's band edges, with the 4f electrons of Tm held in the core, as many as Tm³⁺ has", "program": "VASP 6.6.1, with our DFT code for the band edges and the permittivity, and pydefect 0.10.1 for the correction", "known_error": "This sort of defect wasn't checked systematically, but donors' levels deeper than 0.1 eV were 0.4 eV from measured ones on average, and anion vacancies' 0.6 eV; any level at which the 4f shell of Tm gains or loses an electron is missing, and so is any charge that needs one; formation energies were 0.5 eV off for Schottky and Frenkel pairs, nearly all in halides, and a like calculation of neutral oxygen vacancies was 0.8 eV off."}, "notes": ["Charges from +1 to −3 were calculated, in a supercell of 48 atoms whose images lie 11.6 Å apart. There, at one mean-value k-point, away from Γ, VASP relaxed 21 defect structures with PBEsol, and then, with r²SCAN+rVV10, the best at each charge that the defect held. A relaxation stops, often at its first step in the second functional, once it is predicted to gain under 4 meV more in the first or 8 meV in the second, and that gain is counted. One that runs out of steps may have up to 50 meV left. The size correction (after Kumagai and Oba) uses a static permittivity of 9.2 to 9.3 by axis. Of two sites it is on the one that is lowest at a charge of +1, by 0.04 eV in PBEsol. Its other charges were started only there, and on another site its levels may differ.", "The 4f electrons of Tm are held in the core, so any band edge, level or trapping that they would bring is left out.", "This Tm has its usual valence at a charge of +1, so at −1 the last electrons may be trapped on the host's atoms beside it. Only the nearest neighbours are listed, so longer bonds may be left out. HSE06 often makes so wide a gap too narrow, by a few tenths of an eV or, in the widest, by over 2 eV, so levels may lie further from one edge or both than is given, and one just inside the true gap may be missed. The edges' error also passes into the formation energies of charged states, and of those with a shallow or localised carrier.", "The remaining notes are on the crystal's structure and ground state.", "The gap in r²SCAN+rVV10 is typically 20 to 30% too narrow, by our tests.", "With spin–orbit coupling a gap in r²SCAN+rVV10 is usually too narrow, so it needn't be nearer the real one than the gap without."], "caution": "Some of these results are doubtful; see the notes after them.", "values": {"host_band_gap_eV": 2.59, "stable_charges": [1, -1], "transition_levels": [{"charges": "+1/-1", "above_valence_band_eV": 2.0, "below_conduction_band_eV": 0.59}], "formation_energy_with_fermi_level_at_valence_band_top_eV": {"+1": 0.15, "0": 2.51, "-1": 4.15, "-2": 7.07, "-3": 9.43}, "formation_energy_with_fermi_level_in_mid_gap_eV": 1.44, "growth_for_these_energies": {"favours_the_defect": "most", "chemical_potentials_from_elements_at_0_K_eV": {"Tm": -2.5, "Zn": -0.01}, "in_equilibrium_with": ["the phases into which the crystal would decompose, in its place", "solid ZnTe from the Materials Project", "solid TmZn₁₂ from the Materials Project", "solid Tm₂Te₃ from the Materials Project"]}, "capture_of_a_carrier": {"charge_before": -1, "captures": "hole", "zero_phonon_line_eV": 1.63, "relaxation_energy_eV": 0.56, "mean_phonon_energy_meV": 18, "huang_rhys_factor": 30.6, "classical_barrier_to_nonradiative_capture_eV": 0.51, "emission_peak_if_radiative_eV": 1.07, "emission_width_at_300_K_eV": 0.41}}, "structure": {"cell": {"a": 7.594, "b": 13.187, "c": 7.57, "beta": 109.24}, "sites": [["Mg", "4a", 0, 0.0854, 0], ["Zn", "4a", 0.0005, 0.2537, 0.4993], ["Zn", "4a", 0.0011, 0.417, -0.0005], ["Te", "4a", 0.3681, 0.4094, 0.1139], ["Te", "4a", 0.3702, 0.2424, 0.6284], ["Te", "4a", 0.3875, 0.082, 0.1295]], "relaxed_in": "r²SCAN+rVV10", "starting_structure": "a calculated one from the Alexandria database"}, "ground_state": {"method": "r²SCAN+rVV10", "program": "our DFT code", "energy_above_hull_meV_per_atom": 15, "magnetic_order": "none"}, "notes_on_the_results": {"notes": ["Aligned by the mean electrostatic potential, HSE06's valence-band top lies 0.27 eV below r²SCAN+rVV10's, and its conduction-band bottom 0.15 eV above r²SCAN+rVV10's, whose gap is 2.17 eV with the supercell's settings. These values leave out spin–orbit coupling, which narrows the ground state's gap by 0.25 eV. Unless it is said below, a deep level stays put while those edges move, so its depth changes by that edge's shift.", "The level (+1/−1) takes more than one electron at once (negative U), and there the charge 0 lies 0.36 eV higher.", "At a charge of +1, it has 4 Te at 2.88 Å, where Zn had 4 Te at 2.65 Å. At a charge of −1, it has 1 Zn at 2.84 Å and 4 Te at 2.89 to 3.01 Å, where Zn had 4 Te at 2.65 Å, and lies 0.4 Å off the site, and one Zn atom has moved 1.7 Å towards the defect's site.", "At a charge of −3 it or the atoms near it can rearrange, but the best such structure that was found misses being stable by 0.11 eV where it comes nearest: it has 2 Zn at 2.81 to 2.86 Å and 4 Te at 2.91 to 3.04 Å, where Zn had 4 Te at 2.65 Å, and lies 0.5 Å off the site, and 2 Zn atoms have moved 1.7 to 1.8 Å towards the defect's site.", "The competing phases have Tm only as trivalent, so a real phase with another valence could raise the defect's least cost. These energies put the crystal 15 meV per atom above its competing phases of other formulas, which is within the functional's error, so it is taken as level with them, which narrows the chemical potentials' range or fixes them.", "At a charge of −1 the defect can capture a hole from the valence-band top, which frees 1.63 eV. The atoms then move, by 6.6 amu^½ Å in mass-weighted distance, and give 0.56 eV to phonons, so the emission peaks at 1.07 eV. Of that relaxation, 0.06 eV is the correction for the cell's size, mostly for the ions' polarisation beyond it. The motion and its forces are only those within the cell. By the forces that set off that motion, the phonons' mean energy is 18 meV, and so the Huang–Rhys factor is 31. That makes the band 0.24 eV wide at half its height in the cold, and 0.41 eV at 300 K. The two states' parabolas cross 0.51 eV up, which is the classical barrier to capture without light. Any error in HSE06's gap passes into these energies. This capture is at the level (0/−1), 1.63 eV above the valence-band top and 0.95 eV below the conduction-band bottom. That isn't among the levels above, since the state at a charge of 0 misses being stable by 0.36 eV where it comes nearest. In that state, with one unpaired electron and 58% of the atoms' spin on one Tm and one Zn, it has 4 Te at 2.88 to 2.98 Å and 1 Zn at 3.12 Å, where Zn had 4 Te at 2.65 Å, and lies 0.4 Å off the site, and one Zn atom has moved 1.1 Å towards the defect's site. Stiff modes rule the phonons' mean energy, so the Huang–Rhys factor is a lower bound. This isn't the light of a transition within Tm's own d or f shells, which wasn't calculated. In our tests in GaN, this method's emission peaks were 0.15 to 0.9 eV too low."]}, "run_times": {"this_property": ["Our DFT code, r²SCAN single point, 2 runs (12 atoms): 14 s (3×3×3 k-mesh) and 23 s (5×5×5 k-mesh) on 4 vCPUs.", "Our DFT code, r²SCAN single point with band energies, 3 runs (12 atoms): from 13 s (3×3×3 k-mesh, bands at 5 k-points) to 76 s (4×4×4 k-mesh, bands at 4 k-points) on 4 vCPUs, summing to 1.9 min.", "Our DFT code, HSE06 single point with band energies (12 atoms, 3×3×3 k-mesh, bands at 3 k-points): 2.2 min on 16 vCPUs (AMD EPYC).", "Our DFT code, r²SCAN DFPT Γ-point phonons, permittivity and Born charges with their ground state (12 atoms, 36 k-points, 6×6×6 k-mesh for the density and further k-points of its own for the field's response): 9 s on one H100 GPU.", "pydefect, finite-size charge corrections, 30 runs: 2 to 3 s each on 4 vCPUs, summing to 64 s.", "Its runs, timed or not, include those on the perfect crystal, and any on an element, but not those behind its hull of competing phases."]}}